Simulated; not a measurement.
{"formula": "Sn(BF4)F", "space_group": "Cc", "property": "band gap under pressure", "method": {"name": "r²SCAN+rVV10, from cells of slightly less and more volume with the shape and atoms relaxed, at 0 K", "program": "dft", "known_error": "In our tests of r²SCAN on nine mostly stiff crystals without moments, the gap's dE/d ln V was on average 1.0 eV from the measured one and its dE/dP 7 meV per GPa, though a soft crystal's error per GPa can be many times that."}, "notes": ["The slopes leave out spin–orbit coupling, which can change them.", "The remaining notes are on the crystal's structure and ground state.", "The gap of a halide in r²SCAN+rVV10 is typically 25 to 35% too narrow, by our tests."], "caution": "Some of these results are doubtful; see the notes after them.", "values": {"gap_slope_with_pressure_meV_per_GPa": -88.3, "gap_slope_with_log_volume_eV": 1.54, "least_direct_gap_slope_with_log_volume_eV": 0.58, "hydrostatic_bulk_modulus_GPa": 17.4}, "structure": {"cell": {"a": 11.044, "b": 6.628, "c": 5.572, "beta": 106.32}, "sites": [["Sn", "4a", 0, 0.217, 0], ["B", "4a", 0.2606, 0.309, -0.1227], ["F", "4a", 0.0541, 0.0404, 0.3234], ["F", "4a", 0.1512, 0.6354, 0.197], ["F", "4a", 0.2256, 0.2219, 0.0826], ["F", "4a", 0.3329, 0.5163, 0.4746], ["F", "4a", 0.3344, 0.1762, -0.2096]], "relaxed_in": "r²SCAN+rVV10", "starting_structure": "a calculated one from the Alexandria database"}, "ground_state": {"method": "r²SCAN+rVV10", "program": "dft", "energy_above_hull_meV_per_atom": 0, "band_gap_eV": 5.09, "band_gap_with_spin_orbit_eV": 5.02, "magnetic_order": "none"}, "notes_on_the_results": {"notes": ["With 2% less and more volume (steps of 0.02 in ln V), and the shape and atoms relaxed, the pressure changes by +0.38 and −0.32 GPa, which is a bulk modulus of 17.4 GPa. Each 1% of volume changes a by 0.00%, b by 0.48% and c by 0.45%, and the angles too.", "The r²SCAN+rVV10 gap changes by −32 meV when squeezed and by +29 meV when stretched, so dE/d ln V is 1.54 eV and dE/dP is −88.3 meV per GPa.", "The least direct gap changes by −13 meV when squeezed and by +10 meV when stretched, so its dE/d ln V is 0.58 eV and its dE/dP is −33.4 meV per GPa.", "A slope of under 1 eV in the volume is within the method's error, so even its sign is unsure.", "The remaining notes are on the crystal's structure and ground state.", "The crystal's relaxation moved far from the starting structure.", "The crystal's strongest bonds, judged by their lengths, formed chains before its relaxation, and now form a three-dimensional network."]}, "run_times": {"this_property": ["r²SCAN+rVV10 relaxation in a fixed cell, 7 runs (14 atoms, 196 k-points): from 13 s (2 steps) to 33 s (6 steps) on 16 vCPUs, summing to 2.8 min.", "r²SCAN+rVV10 single point with band energies, 3 runs (14 atoms, 48 k-points, bands at 69 k-points): 7 to 11 s each on 16 vCPUs (AMD EPYC), summing to 26 s.", "Together these used 52 vCPU-minutes."]}}